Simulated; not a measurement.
{"formula": "Y2MgPdO6", "space_group": "R-3", "property": "electric field gradients and quadrupole couplings", "method": {"name": "r²SCAN", "program": "dft", "known_error": "In our tests on 74 crystals, 83 quadrupole couplings of various elements lay typically 10% from the measured ones, and within 25% four times in five, though small ones can be far off."}, "notes": ["The gradients are for atoms at rest. Vzz is the tensor's principal value of largest size. A coupling is the size of eQVzz/h, for the isotope's tabulated quadrupole moment Q (Stone, IAEA, INDC(NDS)-0833, 2021).", "The remaining notes are on the crystal's structure and ground state.", "In our tests on compounds of Rh, Ir, Pd, Pt or Au with oxygen or a halogen, the gap in r²SCAN was typically 30 to 50% narrower than HSE06's, which may itself be too wide."], "structure": {"cell": {"a": 5.539, "c": 12.99}, "sites": [["Y", "6c", 0, 0, 0.2634], ["Mg", "3a", 0, 0, 0], ["Pd", "3b", 0, 0, 0.5], ["O", "18f", 0.0141, 0.4066, 0.2539]], "relaxed_in": "r²SCAN", "starting_structure": "a calculated one from the Alexandria database"}, "values": {"sites": {"Y": {"Vzz_1e21_V_per_m2": 13.2, "asymmetry": 0.0}, "Mg": {"Vzz_1e21_V_per_m2": 0.81, "asymmetry": 0.0, "Vzz_axis": "along c", "isotope": "25Mg", "quadrupole_coupling_size_MHz": 3.89, "highest_NQR_line_MHz": 1.17}, "Pd": {"Vzz_1e21_V_per_m2": null}, "O": {"Vzz_1e21_V_per_m2": 10.1, "asymmetry": 0.27, "isotope": "17O", "quadrupole_coupling_size_MHz": 6.27, "highest_NQR_line_MHz": 1.86}}}, "ground_state": {"method": "r²SCAN", "program": "dft", "energy_above_hull_meV_per_atom": 79, "magnetic_order": "none"}, "notes_on_the_results": {"notes": ["In 10²¹ V/m², Vzz comes out as +0.1 (asymmetry 0.00) at Pd. That isn't given as a value, since it's what is left of large parts that cancel, on which our codes have disagreed.", "The remaining notes are on the crystal's structure and ground state.", "Another structure of this formula, one from Alexandria in space group P2_1/c, lies 69 meV per atom below the crystal."]}, "run_times": {"this_property": ["r²SCAN single point with electric field gradients (10 atoms, 7×7×7 k-mesh): 16 s on 4 vCPUs (Intel Xeon)."]}}